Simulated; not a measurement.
{"formula": "Na2CuF4", "space_group": "P2_1/c", "property": "refractive index and optical absorption", "method": {"name": "r²SCAN by independent particles, moved to HSE06's gap, without excitons, local fields, phonons or spin–orbit coupling", "program": "dft", "known_error": "We have no test on magnets, and in our tests on 54 other crystals with direct gaps over 1.2 eV, it missed the refractive index measured below the gap by 3% on average."}, "notes": ["The onsets share the error of HSE06's gap. In our tests on 44 magnetic insulators of 3d metals, HSE06 missed the measured gap, mostly an edge of absorption, by 0.7 eV on average, and was usually too wide.", "The remaining notes are on the crystal's structure and ground state.", "r²SCAN can choose the wrong magnetic order, or give one to a crystal that really has none."], "caution": "Some of these results are doubtful; see the notes after them.", "values": {"refractive_index_at_long_wavelengths": 1.4, "electronic_permittivity": 1.97, "refractive_index_at_589_nm": 1.41, "refractive_index_at_589_nm_by_polarisation": {"at 37° from c": 1.39, "along b": 1.42, "at 40° from a": 1.43}, "birefringence_at_long_wavelengths": 0.041, "birefringence_at_589_nm": 0.044, "abbe_number": 77, "onset_of_direct_absorption_at_1_per_μm_eV": 5.03, "onset_above_band_gap_eV": 0.07, "onset_of_direct_absorption_at_10_per_μm_eV": 7.8, "direct_absorption_at_589_nm_per_μm": 0, "efficiency_of_an_ideal_solar_cell_0.5_μm_thick_by_direct_absorption_percent": 0.0}, "structure": {"cell": {"a": 3.271, "b": 9.197, "c": 5.592, "beta": 92.47}, "sites": [["Na", "4e", 0.4847, 0.1825, 0.5828], ["Cu", "2a", 0, 0, 0], ["F", "4e", 0.0103, 0.6918, 0.6254], ["F", "4e", 0.4243, 0.0503, 0.2354]], "relaxed_in": "r²SCAN", "starting_structure": "a measured one from the Crystallography Open Database"}, "ground_state": {"method": "r²SCAN", "program": "dft", "energy_above_hull_meV_per_atom": 0, "magnetic_order": "ferromagnetic", "kind_of_order_is_decided_in_this_method": false}, "notes_on_the_results": {"notes": ["Every transition is moved up by 3.24 eV, which makes the least direct gap 4.96 eV, as in HSE06. That is also its band gap.", "The transition across r²SCAN's least direct gap, at Γ, is forbidden or nearly so: its Kane energy 2|p|²/m is under 0.01 eV. No transition at that point up to 3.0 eV higher has a mean Kane energy of 1 eV.", "Some polarisation reaches 1 per μm at 5.01 eV, and at 5.10 eV all of them do, a spread of 0.10 eV. The first polarisation lies at 26° from a and the last at 14° from c, 76° apart.", "Up to 12 eV, the mean ε₂, smoothed, has peaks of 0.25 at 5.2 eV, 1.0 at 8.1 eV, 1.5 at 9.0 eV and 0.83 at 9.7 eV.", "The shift exceeds the gap that it corrects, so the strength of the absorption near the edge is uncertain. Where that absorption is strong, the index is uncertain too, even at long wavelengths. In a magnet one shift for all transitions is crude, and those within an ion's own shell, which colour many such crystals, are missing.", "The remaining notes are on the crystal's structure and ground state.", "Learned potentials relaxed some other structures of this formula and put them higher, and DFT didn't calculate them, so one may still be lower.", "The magnetic order is undecided, since the lowest states are too close to rank with confidence.", "The gap depends on the order: in r²SCAN and on the same k-points, another state, with opposed spins and no net moment, has a gap that is 0.11 eV wider.", "Without a U, the gap in r²SCAN of a compound with moments on an open d shell can be several times too narrow."]}, "run_times": {"this_property": ["HSE06 single point with band energies (14 atoms, 48 k-points, bands at 6 k-points, spin-polarised): 38 s on 16 vCPUs (AMD EPYC).", "r²SCAN single point with independent-particle optics, 2 runs (14 atoms, 240 k-points, spin-polarised): 22 s (1 k-point for the optics, 20 empty bands) and 3.5 min (39 empty bands) on 16 vCPUs (AMD EPYC).", "Together these used 72 vCPU-minutes."]}}